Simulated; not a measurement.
{"formula": "Mn2V3O8", "space_group": "C2/m", "property": "band gap and magnetic moments under pressure", "method": {"name": "r²SCAN+U (U = 1.7 eV on Mn and 1 eV on V), from cells of slightly less and more volume with the shape and atoms relaxed, at 0 K", "program": "dft", "known_error": "In our tests of r²SCAN on nine mostly stiff crystals without moments, the gap's dE/d ln V was on average 1.0 eV from the measured one and its dE/dP 7 meV per GPa, though a soft crystal's error per GPa can be many times that, and those tests say nothing of a magnet's slopes."}, "notes": ["The remaining notes are on the crystal's structure and ground state.", "In our tests on oxides, the gap in r²SCAN with a U missed measured ones by 0.5 eV on average, and was about as often too wide as too narrow.", "r²SCAN+U can choose the wrong magnetic order, or give one to a crystal that really has none."], "structure": {"cell": {"a": 10.594, "b": 5.975, "c": 4.832, "beta": 111.08}, "sites": [["Mn", "4i", 0.2763, 0, 0.8408], ["V", "2a", 0, 0, 0], ["V", "4h", 0, 0.2732, 0.5], ["O", "4i", 0.1025, 0, 0.3977], ["O", "4i", 0.3945, 0, 0.5764], ["O", "8j", 0.1128, 0.2244, 0.8907]], "relaxed_in": "r²SCAN+U (U = 1.7 eV on Mn and 1 eV on V)", "starting_structure": "a calculated one from the Alexandria database"}, "values": {"gap_slope_with_pressure_meV_per_GPa": -19.4, "gap_slope_with_log_volume_eV": 2.86, "least_direct_gap_slope_with_log_volume_eV": 2.8, "log_moment_slope_with_log_volume": 0.24, "hydrostatic_bulk_modulus_GPa": 147}, "ground_state": {"method": "r²SCAN+U", "program": "dft", "energy_above_hull_meV_per_atom": 27, "band_gap_eV": 0.96, "magnetic_order": "antiferromagnetic"}, "notes_on_the_results": {"notes": ["With 2% less and more volume (steps of 0.02 in ln V), and the shape and atoms relaxed, in the same magnetic order, the pressure changes by +3.07 and −2.80 GPa, which is a bulk modulus of 147 GPa. Each 1% of volume changes a by 0.29%, b by 0.39% and c by 0.22%, and the angles too.", "The r²SCAN+U gap changes by −58 meV when squeezed and by +56 meV when stretched, so dE/d ln V is 2.86 eV and dE/dP is −19.4 meV per GPa.", "The least direct gap changes by −55 meV when squeezed and by +57 meV when stretched, so its dE/d ln V is 2.80 eV and its dE/dP is −19.1 meV per GPa.", "The integral of the spin density's size, which is 1.00 μB per atom, changes by −0.50% when squeezed and by +0.47% when stretched, so d ln m/d ln V is 0.24."]}, "run_times": {"this_property": ["r²SCAN+U relaxation in a fixed cell, 11 runs (26 atoms, 140 k-points, spin-polarised): from 41 s (1 step) to 1.8 min (6 steps) on 16 vCPUs (AMD EPYC), summing to 14 min.", "r²SCAN+U single point with band energies, 3 runs (26 atoms, 140 k-points, spin-polarised): from 30 s (bands at 60 k-points) to 40 s (bands at 63 k-points) on 16 vCPUs (AMD EPYC), summing to 1.7 min.", "Together these used 4.2 vCPU-hours."]}}